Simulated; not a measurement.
{"formula": "Sn6SiO8", "space_group": "P6_3mc", "property": "Seebeck coefficient against doping and temperature", "of": {"carriers": "electrons"}, "method": {"name": "Boltzmann equation at a constant relaxation time, on r²SCAN's bands with spin–orbit coupling", "program": "The DFT code and BoltzTraP2 26.3.1", "known_error": "In our only tests with gaps over 1 eV in r²SCAN, on three oxides and TiCoSb, whose gaps reach 2.2 eV, it fell short of all 14 measured coefficients, typically by a third. Our checks add no k-points between the lines that a note describes, so a value can occasionally be off by several times what they show, above all where many bands cross near an edge, as in a supercell."}, "notes": ["Each mass is that of one parabolic band with as many electrons and the same conductivity or Seebeck coefficient.", "The values without an axis are for grains of all orientations side by side.", "While one sign of carrier conducts, the coefficient depends on how the relaxation time changes with energy, and not on its length. The second set of values has scattering in proportion to the density of states, which in doped crystals missed measurements by more, nearly always falling short, and sometimes had the wrong sign.", "The highest power factor is sought among the dopings of 10¹⁷ to 10²¹ per cm³ that give the coefficient the carriers' own sign, and leave the Fermi level within 0.5 eV of the gap.", "Doping only moves the Fermi level in the static crystal's bands, which is crude at 10²¹ per cm³. Phonon drag and polarons are left out, and whether the crystal can be so doped or so heated isn't calculated.", "The remaining notes are on the crystal's structure and ground state.", "The gap in r²SCAN is typically 20 to 30% too narrow, by our tests."], "structure": {"cell": {"a": 7.321, "c": 11.847}, "sites": [["Sn", "6c", 0.1723, 0.8277, 0], ["Sn", "6c", 0.4941, 0.5059, 0.2425], ["Si", "2b", "1/3", "2/3", 0.499], ["O", "2b", "1/3", "2/3", 0.3601], ["O", "2b", "1/3", "2/3", 0.9781], ["O", "6c", 0.1933, 0.8067, 0.1744], ["O", "6c", 0.4559, 0.5441, 0.546]], "relaxed_in": "r²SCAN", "starting_structure": "a measured one from the Crystallography Open Database"}, "values": {"net_doping_per_cm3": [1e+18, 1e+19, 1e+20, 1e+21], "seebeck_coefficient_microvolt_per_K": {"300 K": [-499, -305, -141, -29], "600 K": [-603, -406, -217, -52], "900 K": [-650, -452, -257, -72]}, "seebeck_coefficient_with_scattering_by_density_of_states_microvolt_per_K": {"300 K": [-431, -239, -92, -4], "600 K": [-539, -343, -163, -15], "900 K": [-594, -396, -205, -31]}, "seebeck_coefficient_by_axis_microvolt_per_K": {"a": {"300 K": [-497, -304, -141, -27], "600 K": [-604, -406, -218, -46], "900 K": [-649, -451, -255, -65]}, "c": {"300 K": [-504, -309, -139, null], "600 K": [-603, -405, -216, null], "900 K": [-654, -456, -261, -87]}}, "conductivity_over_relaxation_time_1e18_per_ohm_m_s": {"300 K": [0.057, 0.56, 5.4, 48], "600 K": [0.054, 0.54, 5.3, 44], "900 K": [0.05, 0.5, 4.9, 38]}, "conductivity_over_relaxation_time_by_axis_1e18_per_ohm_m_s": {"a": {"300 K": [0.06, 0.59, 5.6, 52], "600 K": [0.056, 0.56, 5.5, 46], "900 K": [0.052, 0.52, 5.1, 39]}, "c": {"300 K": [0.05, 0.5, 4.9, null], "600 K": [0.048, 0.48, 4.7, null], "900 K": [0.045, 0.45, 4.4, 36]}}, "fermi_level_above_the_conduction_band_bottom_eV": {"300 K": [-0.08, -0.02, 0.07, 0.29], "600 K": [-0.23, -0.11, 0.03, 0.28], "900 K": [-0.39, -0.21, -0.02, 0.26]}, "conductivity_mass_in_electron_masses": {"300 K": [0.5, 0.5, 0.52, 0.58], "600 K": [0.53, 0.53, 0.53, 0.65], "900 K": [0.57, 0.57, 0.58, 0.74]}, "seebeck_mass_in_electron_masses": {"300 K": [1.0, 1.1, 1.2, 0.97], "600 K": [1.2, 1.2, 1.2, 0.88], "900 K": [1.1, 1.1, 1.1, 0.83]}, "highest_power_factor_over_relaxation_time_1e10_W_per_m_K2_s": {"300 K": 11, "600 K": 29, "900 K": 39}, "doping_at_that_power_factor_per_cm3": {"300 K": 2e+20, "600 K": 3e+20, "900 K": 3e+20}, "seebeck_coefficient_at_that_power_factor_microvolt_per_K": {"300 K": -103, "600 K": -148, "900 K": -172}, "gap_of_these_bands_eV": 2.07}, "ground_state": {"method": "r²SCAN", "program": "dft", "energy_above_hull_meV_per_atom": 45, "magnetic_order": "none"}, "notes_on_the_results": {"notes": ["The bands have a gap of 2.07 eV, against a gap of 2.09 eV without spin–orbit coupling.", "Within 0.3 eV of their bottom, the conduction bands have minima at M (3 valleys) and at Γ (one valley, 0.06 eV higher). Valleys with a barrier of under 15 meV between them count as one. Where two bands cross, the interpolation can make the crossing look like a valley.", "The sums count the calculated bands' states within 1.2 eV of the band edges, with BoltzTraP2's limit on the Fermi function's argument (fd._FD_XMAX) set to 60. For the second set, our script finds the mean squared velocity at each energy in bins of 0.005 meV, on up to eight randomly shifted k-meshes.", "BoltzTraP2 interpolated the bands from 126 k-points that symmetry leaves distinct, and misses further points near the edges by about 2 meV. The crystal's lattice planes lie up to 11.8 Å apart, so each k-point near a band edge was put on a line of 16 across the zone, at right angles to those planes. As a check, the sums were repeated with lines of half as many, and with a Fourier series that is smoother from one line to the next, each time with other random shifts. That changes the given tables of Seebeck coefficients and conductivities by 5% or less, with a coefficient's size taken as at least 86 μV/K and at most 500. Any that it changes by over 5%, or doesn't give, is null, as is an axis's coefficient wherever its conductivity is. So is any mass or power factor that rests on one, or itself changes by over 10%, or whose best doping isn't settled."]}, "run_times": {"this_property": ["r²SCAN+SOC single point with band energies, 3 runs (30 atoms, 32 k-points): from 66 s (bands at 15 k-points) to 2.4 min (bands at 67 k-points) on 16 vCPUs, summing to 5.6 min.", "BoltzTraP2, band interpolation and Boltzmann transport, 3 runs (30 atoms, 24 bands): from 15 s (70 irreducible k-points) to 19 s (126 irreducible k-points) on 4 vCPUs (AMD EPYC), summing to 49 s.", "BoltzTraP2, band interpolation and search for valleys (30 atoms, 24 bands, 54 irreducible k-points): 2 s on 4 vCPUs (Intel Xeon).", "Together these used 92 vCPU-minutes."]}}